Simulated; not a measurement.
{"material": "amorphous Hf₀.₉P₀.₁O₂.₀₅ on GaN", "family": "amorphous insulators on GaN and silicon carbide", "design": {"channel": "GaN", "host": "Hf", "guest": "P", "share": 0.1, "nitrogen": 0}, "what": "one periodic stack of amorphous Hf₀.₉P₀.₁O₂.₀₅ and GaN(0001), with two interfaces", "formula": "Ga120Hf32H18N120O83P4", "method": "Quenched from the melt with the learned potential PET-MAD, and partly relaxed in r²SCAN with the channel's inner planes held. The barriers use this stack's line-up, HSE06 edges for the channel, and dielectric-dependent PBE0 edges for the vibrating glass. The channel is two mirrored halves, whose backs are capped with hydrogen and face each other across a gap.", "check_against_measurements": {"summary": "Barriers for holes were compared with 18 photoemission values from three groups, mostly of simple oxides on GaN. A change of insulator within one group's values was 0.63 eV off, against 1.03 eV for predicting no change, but among the metal oxides alone it was hardly better than predicting no change. Barriers for electrons failed the same check (1.6 eV off, no better than no change), and oxynitrides, the interface's own dipole and the other properties are unchecked.", "properties": {"barrier for holes": {"bar": "missed, with an error in a change of 0.63 eV, where 0.5 was allowed and predicting no change gives 1.03", "least_change_taken_as_resolved": "0.65 eV"}}, "failed": {"barrier for electrons": "an error in a change of 1.63 eV, against a bar of 0.50 and 1.60 for predicting no change"}}, "known_limit": "Against 12 measured cases on GaN and SiC, ten of this method's conduction edges were within about 0.8 eV, as often high as low. MgO's was about 3 eV too low, and that of an oxide of Al and Ti 1.5 eV too high. So a change in the barrier for electrons between insulators was no better than predicting none.", "caveats": ["By our own rule, a cell is partly crystallised if its cations' strongest Bragg peak is over half a perfect crystal's. Glassy ones have 0.15 to 0.4 of it, and some lie between.", "The hybrid's gaps of these glasses can miss those of real films by about 2 eV either way. Silica's is 9.9 eV against a measured 8.9 (Afanas'ev and Stesmans, 2000), and MgO's barriers on GaN are 2.3 eV for holes and 0.1 for electrons, against a measured 1.2 and 2.8 (Supardan and colleagues, 2019)."], "against_photoemission": "This very pair wasn't compared. In the check's HfO₂ on GaN, the barrier for holes is 0.31 eV above the median of 2 series of measurements (whose values span 1.3 eV). This design may miss by another amount.", "quench_ps": 13.8, "partly_crystallised": false, "strongest_bragg_peak_of_the_cations": 0.272, "barriers_ev": {"electrons": 2.813, "holes": 0.43}, "r2scan_gap_at_one_k_point_ev": 2.145, "largest_force_left_ev_angstrom": 0.05, "structure_from_learned_potential": {"lattice_angstrom": [[9.567, 5.524, 0.0], [-9.567, 5.524, 0.0], [0.0, 0.0, 45.535]], "sites_fractional": [["Ga", 0.9981, 0.5012, 0.6187], ["Ga", 0.1649, 0.8379, 0.6157], ["Ga", 0.0013, 0.0027, 0.6103], ["Ga", 0.1743, 0.3414, 0.6171], ["Ga", 0.3404, 0.6886, 0.6162], ["Ga", 0.3435, 0.1696, 0.6171], ["Ga", 0.5016, 0.5006, 0.6146], ["Ga", 0.6708, 0.8362, 0.613], ["Ga", 0.4923, 0.9849, 0.6163], ["Ga", 0.6691, 0.3402, 0.6176], ["Ga", 0.838, 0.6662, 0.6174], ["Ga", 0.8344, 0.1671, 0.617], ["N", 0.1643, 0.6684, 0.6034], ["N", 0.335, 0.0009, 0.6017], ["N", 0.1747, 0.1727, 0.6036], ["N", 0.3372, 0.5127, 0.6034], ["N", 0.5094, 0.835, 0.5987], ["N", 0.5027, 0.3357, 0.6013], ["N", 0.6709, 0.6673, 0.6033], ["N", 0.8341, 0.0053, 0.5998], ["N", 0.6628, 0.1642, 0.606], ["N", 0.8351, 0.5007, 0.6017], ["N", 0.9979, 0.833, 0.6005], ["N", 0.0026, 0.3345, 0.6043], ["Ga", 0.1657, 0.6663, 0.5598], ["Ga", 0.3335, 0.0002, 0.5591], ["Ga", 0.1695, 0.1688, 0.5593], ["Ga", 0.334, 0.5025, 0.5596], ["Ga", 0.5006, 0.8333, 0.5573], ["Ga", 0.5006, 0.3331, 0.5589], ["Ga", 0.6679, 0.6665, 0.5593], ["Ga", 0.8325, 0.001, 0.5577], ["Ga", 0.6658, 0.1663, 0.5604], ["Ga", 0.8337, 0.5002, 0.5594], ["Ga", 0.9994, 0.8317, 0.5583], ["Ga", 0.0004, 0.3339, 0.5601], ["N", 0.0, 0.5, 0.5451], ["N", 0.1667, 0.8333, 0.5451], ["N", 0.0, 0.0, 0.5451], ["N", 0.1667, 0.3333, 0.5451], ["N", 0.3333, 0.6667, 0.5451], ["N", 0.3333, 0.1667, 0.5451], ["N", 0.5, 0.5, 0.5451], ["N", 0.6667, 0.8333, 0.5451], ["N", 0.5, 0.0, 0.5451], ["N", 0.6667, 0.3333, 0.5451], ["N", 0.8333, 0.6667, 0.5451], ["N", 0.8333, 0.1667, 0.5451], ["Ga", 0.0, 0.5, 0.5021], ["Ga", 0.1667, 0.8333, 0.5021], ["Ga", 0.0, 0.0, 0.5021], ["Ga", 0.1667, 0.3333, 0.5021], ["Ga", 0.3333, 0.6667, 0.5021], ["Ga", 0.3333, 0.1667, 0.5021], ["Ga", 0.5, 0.5, 0.5021], ["Ga", 0.6667, 0.8333, 0.5021], ["Ga", 0.5, 0.0, 0.5021], ["Ga", 0.6667, 0.3333, 0.5021], ["Ga", 0.8333, 0.6667, 0.5021], ["Ga", 0.8333, 0.1667, 0.5021], ["N", 0.1667, 0.6667, 0.488], ["N", 0.3333, 1.0, 0.488], ["N", 0.1667, 0.1667, 0.488], ["N", 0.3333, 0.5, 0.488], ["N", 0.5, 0.8333, 0.488], ["N", 0.5, 0.3333, 0.488], ["N", 0.6667, 0.6667, 0.488], ["N", 0.8333, 1.0, 0.488], ["N", 0.6667, 0.1667, 0.488], ["N", 0.8333, 0.5, 0.488], ["N", 0.0, 0.8333, 0.488], ["N", 1.0, 0.3333, 0.488], ["Ga", 0.1667, 0.6667, 0.4451], ["Ga", 0.3333, 1.0, 0.4451], ["Ga", 0.1667, 0.1667, 0.4451], ["Ga", 0.3333, 0.5, 0.4451], ["Ga", 0.5, 0.8333, 0.4451], ["Ga", 0.5, 0.3333, 0.4451], ["Ga", 0.6667, 0.6667, 0.4451], ["Ga", 0.8333, 1.0, 0.4451], ["Ga", 0.6667, 0.1667, 0.4451], ["Ga", 0.8333, 0.5, 0.4451], ["Ga", 0.0, 0.8333, 0.4451], ["Ga", 1.0, 0.3333, 0.4451], ["N", 0.0, 0.5, 0.431], ["N", 0.1667, 0.8333, 0.431], ["N", 0.0, 0.0, 0.431], ["N", 0.1667, 0.3333, 0.431], ["N", 0.3333, 0.6667, 0.431], ["N", 0.3333, 0.1667, 0.431], ["N", 0.5, 0.5, 0.431], ["N", 0.6667, 0.8333, 0.431], ["N", 0.5, 0.0, 0.431], ["N", 0.6667, 0.3333, 0.431], ["N", 0.8333, 0.6667, 0.431], ["N", 0.8333, 0.1667, 0.431], ["Ga", 0.0, 0.5, 0.388], ["Ga", 0.1667, 0.8333, 0.388], ["Ga", 0.0, 0.0, 0.388], ["Ga", 0.1667, 0.3333, 0.388], ["Ga", 0.3333, 0.6667, 0.388], ["Ga", 0.3333, 0.1667, 0.388], ["Ga", 0.5, 0.5, 0.388], ["Ga", 0.6667, 0.8333, 0.388], ["Ga", 0.5, 0.0, 0.388], ["Ga", 0.6667, 0.3333, 0.388], ["Ga", 0.8333, 0.6667, 0.388], ["Ga", 0.8333, 0.1667, 0.388], ["N", 0.1667, 0.6667, 0.374], ["N", 0.3333, 1.0, 0.374], ["N", 0.1667, 0.1667, 0.374], ["N", 0.3333, 0.5, 0.374], ["N", 0.5, 0.8333, 0.374], ["N", 0.5, 0.3333, 0.374], ["N", 0.6667, 0.6667, 0.374], ["N", 0.8333, 1.0, 0.374], ["N", 0.6667, 0.1667, 0.374], ["N", 0.8333, 0.5, 0.374], ["N", 0.0, 0.8333, 0.374], ["N", 1.0, 0.3333, 0.374], ["H", 0.3333, 1.0, 0.3516], ["H", 0.1667, 0.1667, 0.3516], ["H", 0.3333, 0.5, 0.3516], ["H", 0.5, 0.8333, 0.3516], ["H", 0.6667, 0.6667, 0.3516], ["H", 0.6667, 0.1667, 0.3516], ["H", 0.8333, 0.5, 0.3516], ["H", 0.0, 0.8333, 0.3516], ["H", 1.0, 0.3333, 0.3516], ["Ga", 0.9968, 0.5014, 0.001], ["Ga", 0.1638, 0.8337, 0.0001], ["Ga", 0.0016, 0.0005, 0.9969], ["Ga", 0.1631, 0.3342, 0.9999], ["Ga", 0.3269, 0.6643, 0.9996], ["Ga", 0.3311, 0.1709, 0.9998], ["Ga", 0.4982, 0.5007, 0.9987], ["Ga", 0.6646, 0.8342, 0.0073], ["Ga", 0.503, 0.9978, 0.0019], ["Ga", 0.6578, 0.3204, 0.9985], ["Ga", 0.8268, 0.6636, 0.9993], ["Ga", 0.8338, 0.1688, 0.0003], ["N", 0.1633, 0.669, 0.015], ["N", 0.3341, 0.002, 0.0128], ["N", 0.162, 0.1664, 0.014], ["N", 0.3327, 0.4998, 0.0137], ["N", 0.495, 0.8281, 0.015], ["N", 0.4999, 0.3347, 0.0133], ["N", 0.6632, 0.6657, 0.014], ["N", 0.8344, 0.9993, 0.0135], ["N", 0.6682, 0.1657, 0.0155], ["N", 0.8235, 0.4937, 0.0127], ["N", 0.9938, 0.832, 0.0135], ["N", 0.0001, 0.3373, 0.0148], ["Ga", 0.1662, 0.6671, 0.0572], ["Ga", 0.333, 0.0004, 0.0566], ["Ga", 0.1658, 0.1667, 0.0567], ["Ga", 0.3333, 0.4998, 0.0566], ["Ga", 0.4976, 0.8323, 0.0582], ["Ga", 0.5004, 0.3335, 0.0565], ["Ga", 0.6663, 0.6646, 0.0577], ["Ga", 0.8361, 0.0019, 0.0573], ["Ga", 0.6677, 0.1677, 0.0576], ["Ga", 0.8317, 0.4985, 0.0563], ["Ga", 0.9991, 0.8337, 0.0564], ["Ga", 0.0008, 0.3344, 0.0572], ["N", 0.0, 0.5, 0.0711], ["N", 0.1667, 0.8333, 0.0711], ["N", 0.0, 0.0, 0.0711], ["N", 0.1667, 0.3333, 0.0711], ["N", 0.3333, 0.6667, 0.0711], ["N", 0.3333, 0.1667, 0.0711], ["N", 0.5, 0.5, 0.0711], ["N", 0.6667, 0.8333, 0.0711], ["N", 0.5, 0.0, 0.0711], ["N", 0.6667, 0.3333, 0.0711], ["N", 0.8333, 0.6667, 0.0711], ["N", 0.8333, 0.1667, 0.0711], ["Ga", 0.0, 0.5, 0.1141], ["Ga", 0.1667, 0.8333, 0.1141], ["Ga", 0.0, 0.0, 0.1141], ["Ga", 0.1667, 0.3333, 0.1141], ["Ga", 0.3333, 0.6667, 0.1141], ["Ga", 0.3333, 0.1667, 0.1141], ["Ga", 0.5, 0.5, 0.1141], ["Ga", 0.6667, 0.8333, 0.1141], ["Ga", 0.5, 0.0, 0.1141], ["Ga", 0.6667, 0.3333, 0.1141], ["Ga", 0.8333, 0.6667, 0.1141], ["Ga", 0.8333, 0.1667, 0.1141], ["N", 0.1667, 0.6667, 0.1281], ["N", 0.3333, 1.0, 0.1281], ["N", 0.1667, 0.1667, 0.1281], ["N", 0.3333, 0.5, 0.1281], ["N", 0.5, 0.8333, 0.1281], ["N", 0.5, 0.3333, 0.1281], ["N", 0.6667, 0.6667, 0.1281], ["N", 0.8333, 1.0, 0.1281], ["N", 0.6667, 0.1667, 0.1281], ["N", 0.8333, 0.5, 0.1281], ["N", 0.0, 0.8333, 0.1281], ["N", 1.0, 0.3333, 0.1281], ["Ga", 0.1667, 0.6667, 0.1711], ["Ga", 0.3333, 1.0, 0.1711], ["Ga", 0.1667, 0.1667, 0.1711], ["Ga", 0.3333, 0.5, 0.1711], ["Ga", 0.5, 0.8333, 0.1711], ["Ga", 0.5, 0.3333, 0.1711], ["Ga", 0.6667, 0.6667, 0.1711], ["Ga", 0.8333, 1.0, 0.1711], ["Ga", 0.6667, 0.1667, 0.1711], ["Ga", 0.8333, 0.5, 0.1711], ["Ga", 0.0, 0.8333, 0.1711], ["Ga", 1.0, 0.3333, 0.1711], ["N", 0.0, 0.5, 0.1852], ["N", 0.1667, 0.8333, 0.1852], ["N", 0.0, 0.0, 0.1852], ["N", 0.1667, 0.3333, 0.1852], ["N", 0.3333, 0.6667, 0.1852], ["N", 0.3333, 0.1667, 0.1852], ["N", 0.5, 0.5, 0.1852], ["N", 0.6667, 0.8333, 0.1852], ["N", 0.5, 0.0, 0.1852], ["N", 0.6667, 0.3333, 0.1852], ["N", 0.8333, 0.6667, 0.1852], ["N", 0.8333, 0.1667, 0.1852], ["Ga", 0.0, 0.5, 0.2281], ["Ga", 0.1667, 0.8333, 0.2281], ["Ga", 0.0, 0.0, 0.2281], ["Ga", 0.1667, 0.3333, 0.2281], ["Ga", 0.3333, 0.6667, 0.2281], ["Ga", 0.3333, 0.1667, 0.2281], ["Ga", 0.5, 0.5, 0.2281], ["Ga", 0.6667, 0.8333, 0.2281], ["Ga", 0.5, 0.0, 0.2281], ["Ga", 0.6667, 0.3333, 0.2281], ["Ga", 0.8333, 0.6667, 0.2281], ["Ga", 0.8333, 0.1667, 0.2281], ["N", 0.1667, 0.6667, 0.2422], ["N", 0.3333, 1.0, 0.2422], ["N", 0.1667, 0.1667, 0.2422], ["N", 0.3333, 0.5, 0.2422], ["N", 0.5, 0.8333, 0.2422], ["N", 0.5, 0.3333, 0.2422], ["N", 0.6667, 0.6667, 0.2422], ["N", 0.8333, 1.0, 0.2422], ["N", 0.6667, 0.1667, 0.2422], ["N", 0.8333, 0.5, 0.2422], ["N", 0.0, 0.8333, 0.2422], ["N", 1.0, 0.3333, 0.2422], ["H", 0.3333, 1.0, 0.2646], ["H", 0.1667, 0.1667, 0.2646], ["H", 0.3333, 0.5, 0.2646], ["H", 0.5, 0.8333, 0.2646], ["H", 0.6667, 0.6667, 0.2646], ["H", 0.6667, 0.1667, 0.2646], ["H", 0.8333, 0.5, 0.2646], ["H", 0.0, 0.8333, 0.2646], ["H", 1.0, 0.3333, 0.2646], ["O", 0.1479, 0.889, 0.6539], ["O", 0.3946, 0.1713, 0.6565], ["O", 0.8499, 0.7055, 0.8442], ["Hf", 0.3024, 0.2065, 0.8625], ["O", 0.1887, 0.8712, 0.7565], ["Hf", 0.0134, 0.4081, 0.8697], ["O", 0.317, 0.0663, 0.8913], ["O", 0.8483, 0.2009, 0.864], ["Hf", 0.2017, 0.0194, 0.9317], ["O", 0.3201, 0.039, 0.8342], ["O", 0.3359, 0.1002, 0.7833], ["O", 0.8698, 0.1466, 0.7957], ["Hf", 0.8237, 0.2792, 0.7776], ["O", 0.2898, 0.4509, 0.7947], ["Hf", 0.6172, 0.1167, 0.7253], ["O", 0.0197, 0.7399, 0.7985], ["Hf", 0.1634, 0.5174, 0.8095], ["O", 0.8743, 0.1809, 0.9622], ["Hf", 0.9397, 0.1158, 0.8353], ["O", 0.9046, 0.9454, 0.8074], ["Hf", 0.3183, 0.9913, 0.6822], ["O", 0.0216, 0.9722, 0.7542], ["O", 0.1774, 0.4416, 0.7128], ["O", 0.3885, 0.6093, 0.6753], ["O", 0.1868, 0.5448, 0.758], ["O", 0.1309, 0.8391, 0.9604], ["O", 0.6075, 0.1104, 0.9134], ["Hf", 0.9753, 0.7654, 0.755], ["O", 0.3565, 0.4139, 0.8566], ["O", 0.3003, 0.6615, 0.9607], ["O", 0.8296, 0.5947, 0.9039], ["O", 0.6533, 0.8556, 0.7894], ["O", 0.3901, 0.8398, 0.6459], ["O", 0.5273, 0.0191, 0.6852], ["Hf", 0.5167, 0.159, 0.8093], ["Hf", 0.2378, 0.8829, 0.8008], ["Hf", 0.9729, 0.15, 0.9314], ["O", 0.7544, 0.9373, 0.8517], ["O", 0.8118, 0.0183, 0.9094], ["O", 0.3752, 0.3949, 0.7024], ["Hf", 0.8565, 0.5165, 0.6872], ["O", 0.1698, 0.3561, 0.9588], ["P", 0.0814, 0.4712, 0.7318], ["O", 0.765, 0.085, 0.7431], ["O", 0.9298, 0.5175, 0.8513], ["O", 0.6182, 0.1958, 0.7653], ["Hf", 0.6441, 0.5686, 0.752], ["Hf", 0.3073, 0.4375, 0.7483], ["O", 0.3108, 0.1965, 0.9605], ["Hf", 0.8431, 0.9779, 0.7661], ["O", 0.4237, 0.1494, 0.7162], ["Hf", 0.4582, 0.4605, 0.8149], ["O", 0.2701, 0.8015, 0.6981], ["O", 0.7848, 0.7747, 0.7541], ["Hf", 0.731, 0.7828, 0.8252], ["Hf", 0.1596, 0.5191, 0.9351], ["O", 0.1981, 0.2362, 0.7493], ["O", 0.2859, 0.7213, 0.7998], ["Hf", 0.9799, 0.6736, 0.9369], ["P", 0.8234, 0.9875, 0.6665], ["O", 0.4577, 0.9598, 0.7943], ["Hf", 0.987, 0.8612, 0.6818], ["P", 0.5475, 0.1021, 0.944], ["O", 0.3876, 0.0269, 0.9423], ["P", 0.3545, 0.457, 0.6735], ["O", 0.4648, 0.2953, 0.8305], ["Hf", 0.3349, 0.3552, 0.9333], ["O", 0.9352, 0.7143, 0.7113], ["O", 0.0259, 0.3358, 0.9095], ["O", 0.4914, 0.3783, 0.9074], ["O", 0.8176, 0.5558, 0.7644], ["O", 0.5564, 0.0758, 0.85], ["O", 0.9726, 0.4686, 0.7951], ["O", 0.7084, 0.3078, 0.7056], ["O", 0.469, 0.4077, 0.7687], ["O", 0.0019, 0.5263, 0.9605], ["O", 0.6092, 0.2492, 0.9589], ["Hf", 0.6462, 0.5615, 0.9209], ["O", 0.5949, 0.6657, 0.8953], ["O", 0.4961, 0.887, 0.7336], ["O", 0.4777, 0.46, 0.6554], ["O", 0.9605, 0.3357, 0.7441], ["O", 0.8506, 0.9492, 0.6969], ["O", 0.1618, 0.9995, 0.7033], ["O", 0.113, 0.1211, 0.8488], ["O", 0.5746, 0.0055, 0.9644], ["O", 0.1785, 0.7983, 0.8505], ["O", 0.7193, 0.3322, 0.8106], ["O", 0.9725, 0.4962, 0.658], ["O", 0.6542, 0.5097, 0.7105], ["O", 0.0261, 0.0212, 0.9561], ["Hf", 0.8436, 0.5482, 0.811], ["Hf", 0.5353, 0.3294, 0.6886], ["O", 0.0775, 0.6027, 0.9046], ["O", 0.6808, 0.3925, 0.6565], ["O", 0.4859, 0.6387, 0.7501], ["O", 0.061, 0.843, 0.907], ["O", 0.5163, 0.6577, 0.8334], ["Hf", 0.4395, 0.8084, 0.6908], ["Hf", 0.4138, 0.621, 0.8736], ["Hf", 0.3654, 0.9443, 0.8678], ["O", 0.0582, 0.3315, 0.8334], ["O", 0.8391, 0.1293, 0.6588], ["O", 0.8628, 0.6801, 0.6579], ["O", 0.6685, 0.584, 0.8036], ["O", 0.2145, 0.5638, 0.8544], ["O", 0.3118, 0.5102, 0.9109], ["Hf", 0.9927, 0.7056, 0.8714], ["O", 0.6797, 0.8687, 0.655], ["O", 0.2165, 0.3615, 0.6577], ["O", 0.1824, 0.1837, 0.9105], ["O", 0.8069, 0.6484, 0.9585], ["Hf", 0.4669, 0.799, 0.7732], ["Hf", 0.6799, 0.026, 0.8809], ["Hf", 0.2374, 0.0845, 0.7461], ["O", 0.4653, 0.8335, 0.8798], ["O", 0.5065, 0.5066, 0.9579], ["O", 0.9471, 0.9795, 0.6501], ["O", 0.0174, 0.5497, 0.7178]]}, "structure_after_r2scan": {"lattice_angstrom": [[9.567, 5.524, 0.0], [-9.567, 5.524, 0.0], [0.0, 0.0, 45.535]], "sites_fractional": [["Ga", 0.9975, 0.4996, 0.6186], ["Ga", 0.1641, 0.8362, 0.6161], ["Ga", 0.0018, 0.0012, 0.6107], ["Ga", 0.174, 0.3394, 0.6173], ["Ga", 0.3403, 0.6871, 0.6165], ["Ga", 0.3435, 0.1675, 0.6174], ["Ga", 0.5013, 0.4992, 0.6152], ["Ga", 0.6707, 0.8348, 0.613], ["Ga", 0.4919, 0.9823, 0.617], ["Ga", 0.6688, 0.3388, 0.618], ["Ga", 0.8375, 0.6645, 0.6176], ["Ga", 0.8344, 0.1654, 0.6174], ["N", 0.1643, 0.6674, 0.6033], ["N", 0.3353, 0.9989, 0.6019], ["N", 0.1748, 0.1713, 0.6034], ["N", 0.3371, 0.5112, 0.6035], ["N", 0.5095, 0.8339, 0.5986], ["N", 0.5023, 0.3345, 0.6014], ["N", 0.6702, 0.6657, 0.6032], ["N", 0.8347, 0.0042, 0.5998], ["N", 0.6631, 0.1628, 0.6061], ["N", 0.8345, 0.4994, 0.6016], ["N", 0.9976, 0.8317, 0.6004], ["N", 0.0026, 0.3326, 0.6043], ["Ga", 0.1657, 0.6663, 0.56], ["Ga", 0.3336, 0.9999, 0.5594], ["Ga", 0.1695, 0.1686, 0.5595], ["Ga", 0.3341, 0.5025, 0.5599], ["Ga", 0.5007, 0.8334, 0.5575], ["Ga", 0.5006, 0.333, 0.5592], ["Ga", 0.6678, 0.6662, 0.5595], ["Ga", 0.8326, 0.0009, 0.5579], ["Ga", 0.6656, 0.1659, 0.5608], ["Ga", 0.8335, 0.5001, 0.5595], ["Ga", 0.9994, 0.8315, 0.5584], ["Ga", 0.0003, 0.3336, 0.5603], ["N", 0.0, 0.5, 0.5451], ["N", 0.1667, 0.8333, 0.5451], ["N", 0.0, 0.0, 0.5451], ["N", 0.1667, 0.3333, 0.5451], ["N", 0.3333, 0.6667, 0.5451], ["N", 0.3333, 0.1667, 0.5451], ["N", 0.5, 0.5, 0.5451], ["N", 0.6667, 0.8333, 0.5451], ["N", 0.5, 0.0, 0.5451], ["N", 0.6667, 0.3333, 0.5451], ["N", 0.8333, 0.6667, 0.5451], ["N", 0.8333, 0.1667, 0.5451], ["Ga", 0.0, 0.5, 0.5021], ["Ga", 0.1667, 0.8333, 0.5021], ["Ga", 0.0, 0.0, 0.5021], ["Ga", 0.1667, 0.3333, 0.5021], ["Ga", 0.3333, 0.6667, 0.5021], ["Ga", 0.3333, 0.1667, 0.5021], ["Ga", 0.5, 0.5, 0.5021], ["Ga", 0.6667, 0.8333, 0.5021], ["Ga", 0.5, 0.0, 0.5021], ["Ga", 0.6667, 0.3333, 0.5021], ["Ga", 0.8333, 0.6667, 0.5021], ["Ga", 0.8333, 0.1667, 0.5021], ["N", 0.1667, 0.6667, 0.488], ["N", 0.3333, 1.0, 0.488], ["N", 0.1667, 0.1667, 0.488], ["N", 0.3333, 0.5, 0.488], ["N", 0.5, 0.8333, 0.488], ["N", 0.5, 0.3333, 0.488], ["N", 0.6667, 0.6667, 0.488], ["N", 0.8333, 1.0, 0.488], ["N", 0.6667, 0.1667, 0.488], ["N", 0.8333, 0.5, 0.488], ["N", 0.0, 0.8333, 0.488], ["N", 1.0, 0.3333, 0.488], ["Ga", 0.1667, 0.6667, 0.4451], ["Ga", 0.3333, 1.0, 0.4451], ["Ga", 0.1667, 0.1667, 0.4451], ["Ga", 0.3333, 0.5, 0.4451], ["Ga", 0.5, 0.8333, 0.4451], ["Ga", 0.5, 0.3333, 0.4451], ["Ga", 0.6667, 0.6667, 0.4451], ["Ga", 0.8333, 1.0, 0.4451], ["Ga", 0.6667, 0.1667, 0.4451], ["Ga", 0.8333, 0.5, 0.4451], ["Ga", 0.0, 0.8333, 0.4451], ["Ga", 1.0, 0.3333, 0.4451], ["N", 0.0, 0.5, 0.431], ["N", 0.1667, 0.8333, 0.431], ["N", 0.0, 0.0, 0.431], ["N", 0.1667, 0.3333, 0.431], ["N", 0.3333, 0.6667, 0.431], ["N", 0.3333, 0.1667, 0.431], ["N", 0.5, 0.5, 0.431], ["N", 0.6667, 0.8333, 0.431], ["N", 0.5, 0.0, 0.431], ["N", 0.6667, 0.3333, 0.431], ["N", 0.8333, 0.6667, 0.431], ["N", 0.8333, 0.1667, 0.431], ["Ga", 0.0, 0.5, 0.388], ["Ga", 0.1667, 0.8333, 0.388], ["Ga", 0.0, 0.0, 0.388], ["Ga", 0.1667, 0.3333, 0.388], ["Ga", 0.3333, 0.6667, 0.388], ["Ga", 0.3333, 0.1667, 0.388], ["Ga", 0.5, 0.5, 0.388], ["Ga", 0.6667, 0.8333, 0.388], ["Ga", 0.5, 0.0, 0.388], ["Ga", 0.6667, 0.3333, 0.388], ["Ga", 0.8333, 0.6667, 0.388], ["Ga", 0.8333, 0.1667, 0.388], ["N", 0.1667, 0.6667, 0.374], ["N", 0.3333, 1.0, 0.374], ["N", 0.1667, 0.1667, 0.374], ["N", 0.3333, 0.5, 0.374], ["N", 0.5, 0.8333, 0.374], ["N", 0.5, 0.3333, 0.374], ["N", 0.6667, 0.6667, 0.374], ["N", 0.8333, 1.0, 0.374], ["N", 0.6667, 0.1667, 0.374], ["N", 0.8333, 0.5, 0.374], ["N", 0.0, 0.8333, 0.374], ["N", 1.0, 0.3333, 0.374], ["H", 0.3333, 1.0, 0.3516], ["H", 0.1667, 0.1667, 0.3516], ["H", 0.3333, 0.5, 0.3516], ["H", 0.5, 0.8333, 0.3516], ["H", 0.6667, 0.6667, 0.3516], ["H", 0.6667, 0.1667, 0.3516], ["H", 0.8333, 0.5, 0.3516], ["H", 0.0, 0.8333, 0.3516], ["H", 1.0, 0.3333, 0.3516], ["Ga", 0.9971, 0.5005, 0.0009], ["Ga", 0.164, 0.8326, 0.9999], ["Ga", 0.0019, 0.9997, 0.9969], ["Ga", 0.1635, 0.3333, 0.9998], ["Ga", 0.3269, 0.6633, 0.9993], ["Ga", 0.3312, 0.17, 0.9996], ["Ga", 0.4982, 0.4998, 0.9985], ["Ga", 0.6648, 0.8342, 0.0066], ["Ga", 0.5035, 0.9974, 0.0018], ["Ga", 0.6581, 0.3198, 0.9984], ["Ga", 0.8275, 0.663, 0.9992], ["Ga", 0.8342, 0.1683, 0.0], ["N", 0.1637, 0.6683, 0.0149], ["N", 0.3346, 0.0015, 0.0128], ["N", 0.1625, 0.1658, 0.0141], ["N", 0.3332, 0.4992, 0.0137], ["N", 0.4951, 0.8276, 0.015], ["N", 0.5004, 0.3341, 0.0133], ["N", 0.6635, 0.6656, 0.0138], ["N", 0.8348, 0.9989, 0.0135], ["N", 0.6686, 0.1653, 0.0156], ["N", 0.824, 0.4931, 0.0128], ["N", 0.9944, 0.8313, 0.0136], ["N", 0.0006, 0.3368, 0.0148], ["Ga", 0.1662, 0.667, 0.0571], ["Ga", 0.3329, 0.0004, 0.0564], ["Ga", 0.1658, 0.1667, 0.0566], ["Ga", 0.3332, 0.4996, 0.0564], ["Ga", 0.4976, 0.8321, 0.058], ["Ga", 0.5004, 0.3334, 0.0563], ["Ga", 0.6662, 0.6647, 0.0574], ["Ga", 0.836, 0.0018, 0.0571], ["Ga", 0.6679, 0.1678, 0.0575], ["Ga", 0.8317, 0.4983, 0.0562], ["Ga", 0.9991, 0.8336, 0.0563], ["Ga", 0.0009, 0.3344, 0.057], ["N", 0.0, 0.5, 0.0711], ["N", 0.1667, 0.8333, 0.0711], ["N", 0.0, 0.0, 0.0711], ["N", 0.1667, 0.3333, 0.0711], ["N", 0.3333, 0.6667, 0.0711], ["N", 0.3333, 0.1667, 0.0711], ["N", 0.5, 0.5, 0.0711], ["N", 0.6667, 0.8333, 0.0711], ["N", 0.5, 0.0, 0.0711], ["N", 0.6667, 0.3333, 0.0711], ["N", 0.8333, 0.6667, 0.0711], ["N", 0.8333, 0.1667, 0.0711], ["Ga", 0.0, 0.5, 0.1141], ["Ga", 0.1667, 0.8333, 0.1141], ["Ga", 0.0, 0.0, 0.1141], ["Ga", 0.1667, 0.3333, 0.1141], ["Ga", 0.3333, 0.6667, 0.1141], ["Ga", 0.3333, 0.1667, 0.1141], ["Ga", 0.5, 0.5, 0.1141], ["Ga", 0.6667, 0.8333, 0.1141], ["Ga", 0.5, 0.0, 0.1141], ["Ga", 0.6667, 0.3333, 0.1141], ["Ga", 0.8333, 0.6667, 0.1141], ["Ga", 0.8333, 0.1667, 0.1141], ["N", 0.1667, 0.6667, 0.1281], ["N", 0.3333, 1.0, 0.1281], ["N", 0.1667, 0.1667, 0.1281], ["N", 0.3333, 0.5, 0.1281], ["N", 0.5, 0.8333, 0.1281], ["N", 0.5, 0.3333, 0.1281], ["N", 0.6667, 0.6667, 0.1281], ["N", 0.8333, 1.0, 0.1281], ["N", 0.6667, 0.1667, 0.1281], ["N", 0.8333, 0.5, 0.1281], ["N", 0.0, 0.8333, 0.1281], ["N", 1.0, 0.3333, 0.1281], ["Ga", 0.1667, 0.6667, 0.1711], ["Ga", 0.3333, 1.0, 0.1711], ["Ga", 0.1667, 0.1667, 0.1711], ["Ga", 0.3333, 0.5, 0.1711], ["Ga", 0.5, 0.8333, 0.1711], ["Ga", 0.5, 0.3333, 0.1711], ["Ga", 0.6667, 0.6667, 0.1711], ["Ga", 0.8333, 1.0, 0.1711], ["Ga", 0.6667, 0.1667, 0.1711], ["Ga", 0.8333, 0.5, 0.1711], ["Ga", 0.0, 0.8333, 0.1711], ["Ga", 1.0, 0.3333, 0.1711], ["N", 0.0, 0.5, 0.1852], ["N", 0.1667, 0.8333, 0.1852], ["N", 0.0, 0.0, 0.1852], ["N", 0.1667, 0.3333, 0.1852], ["N", 0.3333, 0.6667, 0.1852], ["N", 0.3333, 0.1667, 0.1852], ["N", 0.5, 0.5, 0.1852], ["N", 0.6667, 0.8333, 0.1852], ["N", 0.5, 0.0, 0.1852], ["N", 0.6667, 0.3333, 0.1852], ["N", 0.8333, 0.6667, 0.1852], ["N", 0.8333, 0.1667, 0.1852], ["Ga", 0.0, 0.5, 0.2281], ["Ga", 0.1667, 0.8333, 0.2281], ["Ga", 0.0, 0.0, 0.2281], ["Ga", 0.1667, 0.3333, 0.2281], ["Ga", 0.3333, 0.6667, 0.2281], ["Ga", 0.3333, 0.1667, 0.2281], ["Ga", 0.5, 0.5, 0.2281], ["Ga", 0.6667, 0.8333, 0.2281], ["Ga", 0.5, 0.0, 0.2281], ["Ga", 0.6667, 0.3333, 0.2281], ["Ga", 0.8333, 0.6667, 0.2281], ["Ga", 0.8333, 0.1667, 0.2281], ["N", 0.1667, 0.6667, 0.2422], ["N", 0.3333, 1.0, 0.2422], ["N", 0.1667, 0.1667, 0.2422], ["N", 0.3333, 0.5, 0.2422], ["N", 0.5, 0.8333, 0.2422], ["N", 0.5, 0.3333, 0.2422], ["N", 0.6667, 0.6667, 0.2422], ["N", 0.8333, 1.0, 0.2422], ["N", 0.6667, 0.1667, 0.2422], ["N", 0.8333, 0.5, 0.2422], ["N", 0.0, 0.8333, 0.2422], ["N", 1.0, 0.3333, 0.2422], ["H", 0.3333, 1.0, 0.2646], ["H", 0.1667, 0.1667, 0.2646], ["H", 0.3333, 0.5, 0.2646], ["H", 0.5, 0.8333, 0.2646], ["H", 0.6667, 0.6667, 0.2646], ["H", 0.6667, 0.1667, 0.2646], ["H", 0.8333, 0.5, 0.2646], ["H", 0.0, 0.8333, 0.2646], ["H", 1.0, 0.3333, 0.2646], ["O", 0.1465, 0.8878, 0.6538], ["O", 0.3945, 0.1672, 0.6565], ["O", 0.8498, 0.6992, 0.8443], ["Hf", 0.3012, 0.2008, 0.8623], ["O", 0.1869, 0.863, 0.7567], ["Hf", 0.0107, 0.4002, 0.8696], ["O", 0.3169, 0.0623, 0.8916], ["O", 0.8465, 0.194, 0.8641], ["Hf", 0.2026, 0.0155, 0.9315], ["O", 0.3185, 0.0335, 0.8348], ["O", 0.3339, 0.0903, 0.7836], ["O", 0.8682, 0.1389, 0.7952], ["Hf", 0.8206, 0.2734, 0.7787], ["O", 0.2875, 0.4442, 0.7949], ["Hf", 0.6159, 0.108, 0.7257], ["O", 0.0169, 0.7311, 0.7986], ["Hf", 0.1606, 0.5091, 0.8097], ["O", 0.8749, 0.1796, 0.9621], ["Hf", 0.9376, 0.1085, 0.8351], ["O", 0.9039, 0.9379, 0.8078], ["Hf", 0.3156, 0.9879, 0.6825], ["O", 0.0207, 0.9634, 0.7544], ["O", 0.1643, 0.419, 0.7125], ["O", 0.3816, 0.6015, 0.6765], ["O", 0.1738, 0.5237, 0.7576], ["O", 0.131, 0.8359, 0.9604], ["O", 0.6079, 0.1074, 0.9136], ["Hf", 0.974, 0.7566, 0.7554], ["O", 0.3564, 0.4088, 0.8568], ["O", 0.3016, 0.6589, 0.9605], ["O", 0.83, 0.5921, 0.904], ["O", 0.6535, 0.8471, 0.7895], ["O", 0.3907, 0.8337, 0.6462], ["O", 0.522, 0.0094, 0.6857], ["Hf", 0.5144, 0.152, 0.8099], ["Hf", 0.2361, 0.8744, 0.8011], ["Hf", 0.9733, 0.1467, 0.9315], ["O", 0.7537, 0.931, 0.8521], ["O", 0.8117, 0.0139, 0.9098], ["O", 0.3724, 0.3876, 0.7025], ["Hf", 0.8546, 0.5107, 0.6874], ["O", 0.1701, 0.3533, 0.959], ["P", 0.0706, 0.4523, 0.7312], ["O", 0.7571, 0.0658, 0.742], ["O", 0.9289, 0.5114, 0.8515], ["O", 0.6158, 0.1837, 0.766], ["Hf", 0.6427, 0.5623, 0.7521], ["Hf", 0.3026, 0.4286, 0.7484], ["O", 0.3108, 0.1938, 0.9605], ["Hf", 0.8429, 0.9699, 0.7662], ["O", 0.4209, 0.1434, 0.7164], ["Hf", 0.4567, 0.4554, 0.8149], ["O", 0.2615, 0.7952, 0.6976], ["O", 0.7838, 0.7667, 0.754], ["Hf", 0.73, 0.7763, 0.8255], ["Hf", 0.1599, 0.5159, 0.9349], ["O", 0.1954, 0.228, 0.7509], ["O", 0.2802, 0.7103, 0.7981], ["Hf", 0.9799, 0.6701, 0.9368], ["P", 0.8247, 0.984, 0.6663], ["O", 0.4564, 0.9503, 0.7963], ["Hf", 0.9847, 0.8562, 0.6824], ["P", 0.5487, 0.1005, 0.9441], ["O", 0.3888, 0.0251, 0.9428], ["P", 0.3523, 0.4513, 0.6739], ["O", 0.4608, 0.2887, 0.83], ["Hf", 0.3354, 0.3521, 0.933], ["O", 0.936, 0.7078, 0.7112], ["O", 0.0274, 0.3317, 0.9095], ["O", 0.4932, 0.3749, 0.9078], ["O", 0.8143, 0.5463, 0.7645], ["O", 0.5551, 0.0722, 0.8509], ["O", 0.9689, 0.4608, 0.7954], ["O", 0.7035, 0.2991, 0.7052], ["O", 0.4672, 0.4023, 0.7686], ["O", 0.0024, 0.5236, 0.9606], ["O", 0.6114, 0.2482, 0.9588], ["Hf", 0.6467, 0.5583, 0.9209], ["O", 0.5942, 0.6608, 0.8952], ["O", 0.4852, 0.8798, 0.7346], ["O", 0.4773, 0.4592, 0.6557], ["O", 0.9442, 0.3207, 0.7432], ["O", 0.8495, 0.9441, 0.6967], ["O", 0.1588, 0.9935, 0.7037], ["O", 0.1117, 0.1164, 0.8492], ["O", 0.5761, 0.0043, 0.9646], ["O", 0.1786, 0.7918, 0.8502], ["O", 0.7155, 0.3259, 0.8111], ["O", 0.9695, 0.4913, 0.6575], ["O", 0.6543, 0.5044, 0.7105], ["O", 0.0252, 0.0177, 0.9564], ["Hf", 0.8407, 0.5415, 0.8114], ["Hf", 0.5344, 0.3236, 0.6892], ["O", 0.0769, 0.5986, 0.9048], ["O", 0.6786, 0.3896, 0.6565], ["O", 0.48, 0.6316, 0.7499], ["O", 0.063, 0.8388, 0.9069], ["O", 0.514, 0.6523, 0.8332], ["Hf", 0.4302, 0.7994, 0.6924], ["Hf", 0.4124, 0.6153, 0.8734], ["Hf", 0.3649, 0.9395, 0.8681], ["O", 0.0544, 0.3236, 0.8333], ["O", 0.8386, 0.1253, 0.6589], ["O", 0.8625, 0.6775, 0.6577], ["O", 0.6672, 0.5779, 0.8036], ["O", 0.2125, 0.5566, 0.8544], ["O", 0.3117, 0.5067, 0.911], ["Hf", 0.9932, 0.7002, 0.8713], ["O", 0.6824, 0.8653, 0.6545], ["O", 0.2161, 0.355, 0.6576], ["O", 0.1821, 0.1796, 0.9108], ["O", 0.8074, 0.6458, 0.9586], ["Hf", 0.4671, 0.7938, 0.7741], ["Hf", 0.6793, 0.0194, 0.8811], ["Hf", 0.2354, 0.0768, 0.7467], ["O", 0.4645, 0.8282, 0.8797], ["O", 0.5058, 0.5041, 0.9579], ["O", 0.9498, 0.9786, 0.6502], ["O", 0.0138, 0.5365, 0.7168]]}, "definitions": "The barrier for holes is the channel's valence edge less the insulator's, and that for electrons is the insulator's conduction edge less the channel's. By our own rule, the glass's valence edge passes over one filled level for every 20 anions, which in oxides usually puts it 0.2 to 0.7 eV under the highest, and with nitrogen can put it further. Its conduction edge passes over up to as many empty levels that are spread over fewer than ten atoms.", "run_times": ["r²SCAN and HSE06 on the channel's crystal (4 atoms): 11 s on 16 vCPUs (Intel Xeon).", "melt, quench and vibrations of the glass with PET-MAD, 6 runs (110 atoms): 2,249 to 2,726 s each on 4 vCPUs (AMD EPYC).", "r²SCAN relaxation of the glass in the DFT code, 6 runs (110 atoms): 255 to 842 s each on 16 vCPUs (AMD EPYC).", "levels of the glass in the DFT code, once with HSE06 and twice with dielectric-dependent PBE0, 6 runs (110 atoms): 584 to 987 s each on 16 vCPUs (AMD EPYC, Intel Xeon).", "melt and quench of the insulator on the channel with PET-MAD, 10 runs (287 atoms): 633 to 1,623 s each on 16 vCPUs (AMD EPYC, Intel Xeon).", "r²SCAN relaxation of the stack in the DFT code, 10 runs (377 atoms): 579 to 1,246 s each on 16 vCPUs (AMD EPYC)."]}